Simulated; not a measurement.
{"formula": "VTeSe", "space_group": "C2/m", "property": "Bader charges", "method": {"name": "r²SCAN+rVV10, with Bader's analysis of the density", "program": "our DFT code", "known_error": "In our tests on over 100 crystals, our DFT code's and VASP's mean charges of an element differed by 0.01 e in the median, and by about 0.3 e at most, in perchlorates, where our DFT code's match a calculation with all the electrons."}, "notes": ["A Bader charge is not an oxidation state: in a salt it's usually smaller, and in an alloy it also counts how the atoms share the space.", "Our own script averages the atoms' charges, and gives any maximum of the density on a bond between two like atoms of a non-metal or metalloid to those atoms.", "Electrons between the atoms, as in an electride, count as an atom's unless the density has a maximum there.", "The values leave out spin–orbit coupling.", "The remaining notes are on the crystal's structure and ground state.", "Without a U, r²SCAN+rVV10 can turn an insulating sulfide or selenide with moments into a metal, as r²SCAN did GaV₄S₈ in our tests, though most such metals had no gap in HSE06 either.", "r²SCAN+rVV10 can give a metal moments that are too large, or that the real one lacks, and can choose the wrong order."], "caution": "The crystal's structure or ground state is in some doubt; see the notes after the results.", "structure": {"cell": {"a": 13.245, "b": 3.385, "c": 6.449, "beta": 99.97}, "sites": [["V", "4i", 0.2452, 0, 0.2948], ["Te", "4i", 0.1314, 0, 0.8892], ["Se", "4i", 0.3753, 0, 0.6187]], "relaxed_in": "r²SCAN+rVV10", "starting_structure": "a calculated one from the Alexandria database"}, "values": {"mean_charges_e": {"V": 1.26, "Te": -0.46, "Se": -0.79}, "mean_basin_volumes_Å3": {"V": 10.5, "Te": 33.0, "Se": 27.7}}, "ground_state": {"method": "r²SCAN+rVV10", "program": "our DFT code", "energy_above_hull_meV_per_atom": 76, "magnetic_order": "antiferromagnetic", "kind_of_order_is_decided_in_this_method": false}, "notes_on_the_results": {"notes": ["The remaining notes are on the crystal's structure and ground state.", "The magnetic order is undecided, since the lowest states are too close to rank with confidence."]}, "run_times": {"this_property": ["Our DFT code, r²SCAN+rVV10 single point with Bader charges (12 atoms, 324 k-points, spin-polarised): 52 s on 16 vCPUs (AMD EPYC)."]}}